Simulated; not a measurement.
{"formula": "RbAgB2Cl8", "space_group": "R-3", "property": "Bader charges", "method": {"name": "r²SCAN+rVV10, with Bader's analysis of the density", "program": "our DFT code", "known_error": "In our tests on over 100 crystals, our DFT code's and VASP's mean charges of an element differed by 0.01 e in the median, and by about 0.3 e at most, in perchlorates, where our DFT code's match a calculation with all the electrons."}, "notes": ["A Bader charge is not an oxidation state: in a salt it's usually smaller, and in an alloy it also counts how the atoms share the space.", "Our own script averages the atoms' charges, and gives any maximum of the density on a bond between two like atoms of a non-metal or metalloid to those atoms.", "The remaining notes are on the crystal's structure and ground state.", "r²SCAN+rVV10 puts Cu's and Ag's filled d levels too high, so such a compound's gap is typically 1 to 2 eV too narrow, and can close."], "structure": {"cell": {"a": 6.014, "c": 26.305}, "sites": [["Rb", "3a", 0, 0, 0], ["Ag", "3b", 0, 0, 0.5], ["B", "6c", 0, 0, 0.2515], ["Cl", "6c", 0, 0, 0.3219], ["Cl", "18f", 0.0209, 0.303, 0.7716]], "relaxed_in": "r²SCAN+rVV10", "starting_structure": "a calculated one from the Alexandria database"}, "values": {"mean_charges_e": {"Rb": 0.88, "Ag": 0.66, "B": 2.04, "Cl": -0.7}, "mean_basin_volumes_Å3": {"Rb": 26.3, "Ag": 19.7, "B": 2.5, "Cl": 27.9}}, "ground_state": {"method": "r²SCAN+rVV10", "program": "our DFT code", "energy_above_hull_meV_per_atom": 8, "magnetic_order": "none"}, "run_times": {"this_property": ["Our DFT code, r²SCAN+rVV10 single point with Bader charges (12 atoms, 196 k-points): 13 s on 16 vCPUs (Intel Xeon)."]}}